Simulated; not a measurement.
{"formula": "ZrO2", "space_group": "Pca2_1", "property": "point defect", "of": {"defect": "Al on Zr's site"}, "method": {"name": "DD-RSH-CAM supercell at one k-point, with the atoms relaxed from where r²SCAN left them after a search in PBEsol, and corrected for its size, with r²SCAN's changes of energy in a larger supercell of 192 atoms", "program": "VASP 6.6.1, with our DFT code for the band gap and the permittivities, and pydefect 0.10.1 for the correction", "known_error": "Four deep acceptors' levels were 0.4 to 1.2 eV deeper than measured; those tests had no larger supercell and no relaxation in the hybrid."}, "notes": ["Charges from +1 to −1 were calculated, in a supercell of 96 atoms whose images lie 10.6 Å apart. There, at one mean-value k-point, away from Γ, VASP relaxed 25 defect structures with PBEsol, and then, with r²SCAN, the best at each charge that the defect held. A relaxation stops, often at its first step in the second functional, once it is predicted to gain under 4 meV more in the first or 8 meV in the second, and that gain is counted. One that runs out of steps may have up to 50 meV left. The size correction (after Kumagai and Oba) uses a static permittivity of 22 to 28 by axis.", "This Al has no valence electron left to give once the defect's charge is −1, so at +1 the further holes are on the host's atoms, some of which may have formed a new bond. Only the nearest neighbours are listed, so longer bonds may be left out.", "The remaining notes are on the crystal's structure and ground state.", "The gap in r²SCAN is typically 20 to 30% too narrow, by our tests."], "values": {"host_band_gap_eV": 6.44, "stable_charges": [1, -1], "transition_levels": [{"charges": "+1/-1", "above_valence_band_eV": 2.07, "below_conduction_band_eV": 4.37}]}, "structure": {"cell": {"a": 5.287, "b": 5.073, "c": 5.098}, "sites": [["Zr", "4a", 0.0306, 0.2336, 0], ["O", "4a", 0.1342, 0.4323, 0.3582], ["O", "4a", 0.2294, 0.9637, 0.7512]], "relaxed_in": "r²SCAN", "starting_structure": "a calculated one from the Materials Project"}, "ground_state": {"method": "r²SCAN", "program": "our DFT code", "energy_above_hull_meV_per_atom": 17, "magnetic_order": "none"}, "notes_on_the_results": {"notes": ["VASP then relaxed the perfect cell and three of the defect's structures in DD-RSH-CAM, on the same lattice. The perfect cell's atoms moved by up to 0.06 Å, which gained 0.17 eV, and the defect's structures were given the same moves beforehand. The valence-band top is the perfect cell's highest level, moved by r²SCAN's step from its k-point to the true top. The gap of 6.44 eV is DD-RSH-CAM's by our DFT code on r²SCAN's structure, plus the 0.04 eV by which relaxing widened it at the cell's k-point. DD-RSH-CAM's share of exact exchange falls from 100% at short range to 20% at long range, which is the inverse of the crystal's electronic permittivity, and is half way between at 0.3 Å. Where a band edge is made of d levels whose shell isn't full, DD-RSH-CAM's gap can be far too wide: by 1 to 3 eV in the monoxides from MnO to NiO (Liu et al., 2020, J. Phys.: Condens. Matter 32, 015502). In our tests it is 0.7 eV too wide in TiO₂, whose shell is empty, and in LiCoO₂, whose cobalt has no moment, it is 6.5 eV where HSE06 gives 4.2.", "With r²SCAN, VASP also relaxed the states that are stable or nearly so in a larger supercell, of 192 atoms whose images lie 14.4 Å apart, and corrected them likewise. That changed their energies by 0.00 eV at +1, +0.02 eV at 0 and +0.02 eV at −1. DD-RSH-CAM wasn't run in that cell, and its energies at those charges are given the same changes.", "As the Fermi level rises through the gap, the defect's charge goes from +1 to −1. (+1/−1) lies 2.07 eV above the valence-band top and 4.37 eV below the conduction-band bottom. It takes more than one electron at once (negative U), and there the charge 0 lies 0.12 eV higher.", "Counting from the valence-band top, the study from r²SCAN's energies, in HSE06's gap of 5.5 eV, has (+1/−1) at 1.22 eV. That puts (+1/−1) 4.27 eV below HSE06's conduction-band bottom.", "At a charge of −1, it has 6 O at 1.89 to 2.15 Å, where Zr had 7 O at 2.04 to 2.32 Å. At a charge of +1, it has 6 O at 1.82 to 2.27 Å, where Zr had 7 O at 2.04 to 2.32 Å, and lies 0.5 Å off the site, and one O atom has moved 1.1 Å off its site.", "The defect's own relaxation in DD-RSH-CAM gained 0.09 eV at +1, 0.15 eV at 0 and 0.03 eV at −1.", "The following capture's numbers are only for information, and aren't settled, since one of its two states isn't counted as stable. At a charge of 0 the defect can capture an electron from the conduction-band bottom, which frees 4.49 eV. The atoms then move, by 3.0 amu^½ Å in mass-weighted distance, and give 1.65 eV to phonons, so the emission peaks at 2.84 eV. Of that relaxation, 0.34 eV is the correction for the cell's size, mostly for the ions' polarisation beyond it. The motion and its forces are only those within the cell. By the forces that set off that motion, the phonons' mean energy is 53 meV, and so the Huang–Rhys factor is 31. That makes the band 0.69 eV wide at half its height in the cold, and 0.79 eV at 300 K. The two states' parabolas cross 1.2 eV up, which is the classical barrier to capture without light. Any error in DD-RSH-CAM's gap passes into these energies. This capture is at the level (0/−1), 1.95 eV above the valence-band top and 4.49 eV below the conduction-band bottom. That isn't among the levels above, since the state at a charge of 0 misses being stable by 0.12 eV where it comes nearest. In that state, with one unpaired electron and 80% of the atoms' spin on one O, it has 6 O at 1.90 to 2.00 Å, where Zr had 7 O at 2.04 to 2.32 Å, and lies 0.4 Å off the site.", "The remaining notes are on the crystal's structure and ground state.", "The crystal lies 17 meV per atom above another structure of this formula, a measured one (COD 2300296) in space group P2_1/c."]}, "run_times": {"this_property": ["Our DFT code, r²SCAN DFPT permittivity and Born charges with their ground state (12 atoms, 72 k-points, further k-points of its own for the field's response): 13 s on 16 vCPUs (Intel Xeon).", "Our DFT code, RPA@r²SCAN dielectric matrix at one q-point with its ground state (12 atoms, 4 k-points, 1,227 empty bands, 150 eV screening cutoff): 19 s on 16 vCPUs (AMD EPYC).", "Our DFT code, DD-RSH-CAM single point (12 atoms, 36 k-points): 30 s on 16 vCPUs (Intel Xeon).", "Our DFT code, DD-RSH-CAM's screened stand-in single point with band energies (12 atoms, 36 k-points, bands at 8 k-points): 47 s on 16 vCPUs (Intel Xeon).", "Our DFT code, r²SCAN single point (12 atoms, 72 k-points): 4 s on 4 vCPUs (AMD EPYC).", "Our DFT code, HSE06 single point with band energies (12 atoms, 36 k-points, bands at 8 k-points): 55 s on 16 vCPUs (Intel Xeon).", "Our DFT code, r²SCAN single point with band energies (12 atoms, 128 k-points, bands at 4 k-points): 6 s on 4 vCPUs (AMD EPYC).", "Our DFT code, r²SCAN DFPT Γ-point phonons, permittivity and Born charges with their ground state (12 atoms, 72 k-points, further k-points of its own for the field's response): 13 s on 16 vCPUs (AMD EPYC).", "pydefect, finite-size charge corrections, 30 runs: 2 to 3 s each on 4 vCPUs (AMD EPYC), summing to 65 s.", "Its runs, timed or not, include those on the perfect crystal, and the semilocal search for the defect's structures."]}}